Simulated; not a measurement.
{"formula": "Zn2MnF6", "space_group": "R3", "property": "electronic permittivity and Born charges", "method": {"name": "HSE06 perturbation theory, with the ions held, on the structure from r²SCAN+U (U = 1.7 eV on Mn), in its magnetic order", "program": "dft", "known_error": "In our tests of HSE06 on 15 magnetic insulators, beside four in which it gave no value or didn't finish, the electronic permittivity was typically 6% from the measured one, and no crystal's mean error was much over 10%, except in two compounds of Eu, whose values were 20 and 51% too high."}, "notes": ["The indices and the reflectance, at normal incidence, hold well below the gap and above the vibrations, and the polarisability is by Clausius and Mossotti's relation. A single permittivity is a mean over directions, and the single index and the reflectance follow from the mean electronic permittivity. The principal indices are listed lowest first, and the birefringence is their spread.", "Tensors have x along a and y in the plane of a and b, and a Born tensor is that of the atom at its site's listed position, with a row for each direction of the field. An element's sites are numbered in the structure's order.", "The structure's stability wasn't tested in HSE06.", "The remaining notes are on the crystal's structure and ground state.", "In our tests on five chlorides and bromides, the gap in r²SCAN with a U was up to 1.5 eV too narrow. We have tested no fluoride, whose gap may be several eV too narrow.", "r²SCAN+U can choose the wrong magnetic order, or give one to a crystal that really has none."], "caution": "The crystal's structure or ground state is in some doubt; see the notes after the results.", "structure": {"cell": {"a": 5.349, "c": 14.078}, "sites": [["Zn", "3a", 0, 0, 0], ["Zn", "3a", 0, 0, 0.2011], ["Mn", "3a", 0, 0, 0.5043], ["F", "9b", 0.0091, 0.3403, 0.5936], ["F", "9b", 0.0344, 0.6314, 0.7667]], "relaxed_in": "r²SCAN+U (U = 1.7 eV on Mn)", "starting_structure": "a calculated one from the Alexandria database"}, "values": {"electronic_permittivity": 2.2, "refractive_index": 1.48, "principal_refractive_indices": [1.477, 1.488, 1.488], "birefringence": 0.011, "reflectance_below_the_gap": 0.038, "electronic_polarisability_Å3_per_formula_unit": 7.94, "electronic_permittivity_tensor": [[2.21, 0, 0], [0, 2.21, 0], [0, 0, 2.18]], "born_charges_e": [{"site": "Zn1", "mean": 2.32, "tensor": [[2.2, -0.04, 0], [0.04, 2.2, 0], [0, 0, 2.55]]}, {"site": "Zn2", "mean": 2.17, "tensor": [[2.22, -0.07, 0], [0.07, 2.22, 0], [0, 0, 2.06]]}, {"site": "Mn", "mean": 2.31, "tensor": [[2.45, 0.1, 0], [-0.1, 2.45, 0], [0, 0, 2.02]]}, {"site": "F1", "mean": -1.15, "tensor": [[-1.26, -0.05, -0.18], [-0.04, -1.16, -0.36], [-0.22, -0.4, -1.02]]}, {"site": "F2", "mean": -1.12, "tensor": [[-1.28, -0.28, 0.17], [-0.3, -0.89, 0.15], [0.16, 0.15, -1.19]]}]}, "ground_state": {"method": "r²SCAN+U", "program": "dft", "energy_above_hull_meV_per_atom": 69, "magnetic_order": "ferromagnetic", "kind_of_order_is_decided_in_this_method": false}, "notes_on_the_results": {"notes": ["The remaining notes are on the crystal's structure and ground state.", "The magnetic order is undecided, since the lowest states are too close to rank with confidence.", "The gap depends on the order: in r²SCAN+U and on the same k-points, another state, with opposed spins and no net moment, has a gap that is 0.17 eV wider."]}, "run_times": {"this_property": ["HSE06 single point (9 atoms, 50 k-points, spin-polarised): 39 s on 16 vCPUs (Intel Xeon).", "HSE06 DFPT permittivity and Born charges with their ground state (9 atoms, 50 k-points, further k-points of its own for the field's response, spin-polarised): 2.9 min on 16 vCPUs (Intel Xeon).", "Together these used 57 vCPU-minutes."]}}